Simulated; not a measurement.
{"formula": "MnIrAl2", "space_group": "I4/mmm", "property": "altermagnetism and spin splitting", "method": {"name": "r²SCAN", "program": "dft", "known_error": "Its classing of a given order agreed with a second analysis for all 137 antiferromagnets in our tests, so it is as sure as the calculated order and structure."}, "notes": ["The values leave out spin–orbit coupling.", "The remaining notes are on the crystal's structure and ground state.", "r²SCAN can give a metal moments that are too large, or that the real one lacks, and can choose the wrong order."], "structure": {"cell": {"a": 4.049, "c": 6.674}, "sites": [["Mn", "2a", 0, 0, 0], ["Ir", "2b", 0, 0, 0.5], ["Al", "4d", 0, 0.5, 0.25]], "relaxed_in": "r²SCAN", "starting_structure": "a calculated one from the Alexandria database"}, "values": {"is_altermagnet": false, "largest_spin_moment_within_a_sphere_μB": 3.33}, "ground_state": {"method": "r²SCAN", "program": "dft", "energy_above_hull_meV_per_atom": 29, "magnetic_order": "antiferromagnetic"}, "notes_on_the_results": {"notes": ["In the calculated order, spins are parallel out to 4.05 Å, and opposed in all of the Mn–Mn pairs at 4.40 Å and in none at 5.73 Å. The real crystal's pattern can be another.", "It isn't an altermagnet, since a translation takes one spin's atoms to the other's, which makes the two spins' bands the same at every k-point. None of the orders that were searched is one.", "The remaining notes are on the crystal's structure and ground state.", "The crystal's relaxation began in space group Fm-3m with 4 atoms in the primitive cell, and didn't keep that symmetry."]}}